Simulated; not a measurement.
{"formula": "Ca3Cr2Si4O14", "space_group": "C2/c", "property": "band gap", "method": {"name": "HSE06, without phonons or spin–orbit coupling", "program": "dft", "known_error": "In our tests on 44 magnetic insulators of 3d metals, HSE06 missed the measured gap, mostly an edge of absorption, by 0.7 eV on average, and was usually too wide."}, "notes": ["Excitations within a partly filled d shell can absorb light far below this gap.", "Coordinates of k are in the reciprocal axes of the conventional cell.", "The remaining notes are on the crystal's structure and ground state.", "r²SCAN+U can choose the wrong magnetic order, or give one to a crystal that really has none."], "values": {"band_gap_eV": 4.33, "gap_type": "direct", "valence_top_at": "zone-boundary point k = (0.5, 0.5, 0)", "conduction_bottom_at": "zone-boundary point k = (0.5, 0.5, 0)", "least_direct_gap_eV": 4.33, "sizes_of_the_largest_moments_within_atomic_spheres_μB": {"Cr": 2.37}}, "structure": {"cell": {"a": 16.971, "b": 7.579, "c": 10.002, "beta": 124.21}, "sites": [["Ca", "4e", 0, 0.3356, 0.25], ["Ca", "8f", 0.2015, 0.0309, 0.4628], ["Cr", "4a", 0, 0, 0], ["Cr", "4e", 0, 0.7953, 0.25], ["Si", "8f", 0.1278, 0.3357, 0.6526], ["Si", "8f", 0.1718, 0.2934, 0.149], ["O", "8f", 0.0574, 0.4064, 0.6984], ["O", "8f", 0.0718, 0.0285, 0.7285], ["O", "8f", 0.0856, 0.1959, 0.5049], ["O", "8f", 0.0915, 0.1732, -0.0003], ["O", "8f", 0.1638, 0.4989, 0.0882], ["O", "8f", 0.1805, 0.288, 0.3161], ["O", "8f", 0.2278, 0.2755, 0.8259]], "relaxed_in": "r²SCAN+U (U = 1 eV on Cr)", "starting_structure": "a calculated one from the Materials Project"}, "ground_state": {"method": "r²SCAN+U", "program": "dft", "energy_above_hull_meV_per_atom": 57, "band_gap_eV": 2.82, "magnetic_order": "ferrimagnetic"}, "notes_on_the_results": {"notes": ["Both edges belong to the spin of the positive moments.", "The remaining notes are on the crystal's structure and ground state.", "Its opposed Cr moments are equal, as in an antiferromagnet, and it counts as ferrimagnetic only because no symmetry relates their sites."]}, "run_times": {"this_property": ["HSE06 single point with band energies (46 atoms, 16 k-points, bands at 3 k-points, spin-polarised): 72 s on 32 vCPUs (AMD EPYC)."]}}